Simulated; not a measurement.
{"formula": "YSi2", "space_group": "I4_1/amd", "property": "dilute substitutional solute", "of": {"solute": "Ga"}, "method": {"name": "r²SCAN supercell, relaxed in a fixed cell and corrected for its strain", "program": "dft", "known_error": "In pure non-magnetic metals, plain r²SCAN missed 22 measured heats of solution by 0.13 eV on average and up to 0.5, 32 changes of volume by 0.6 Å³ and up to 3.8, with transition metals' the worst, and 18 bindings with a vacancy by 0.07 eV and up to 0.2, and all three heats at saturation were 0.3 to 0.7 eV too high; no compound was checked."}, "notes": ["One atom of Ga took the place of one of Si or Y in a supercell of 54 atoms that repeats every 11.1 Å, and the atoms were relaxed in the fixed cell. Each of two unlike sites was calculated.", "No site between the atoms was calculated. Each relaxation kept its starting symmetry, so a lower form with less would have been missed. Zero-point motion and the entropy of vibrations are left out.", "Only the kinds of vacancy beside the solute were calculated, and the host's commonest may be another."], "caution": "The crystal's structure or ground state is in some doubt; see the notes after the results.", "structure": {"origin_choice": 2, "cell": {"a": 4.01, "c": 14.324}, "sites": [["Y", "4a", 0, 0.75, 0.125], ["Si", "8e", 0, 0.25, 0.2922]], "relaxed_in": "r²SCAN", "starting_structure": "a calculated one from the Materials Project"}, "values": {"replaces": "Si", "heat_of_solution_from_its_element_eV": -0.41, "chemical_potential_of_the_replaced_atom_for_that_heat_from_its_element_eV": 0.0, "heat_of_solution_at_saturation_eV": -0.14, "change_of_volume_Å3_per_solute_atom": 1.8, "strongest_binding_with_a_neighbouring_vacancy_eV": -0.01, "that_vacancy_is_of": "Si"}, "ground_state": {"method": "r²SCAN", "program": "dft", "energy_above_hull_meV_per_atom": 78, "magnetic_order": "none"}, "notes_on_the_results": {"notes": ["Its heat of solution on Si is −0.41 eV, counted from α-Ga (space group Cmce), so dissolving it gives off heat. That is for the growth of the host that favours the solute most, with a chemical potential, counted from the element at 0 K, of 0.00 eV for Si, in equilibrium with solid Y₃Si₅ from our own calculations. It would be 1.65 eV on Y, in the growth that favours each. At saturation the heat on Si is −0.14 eV, with chemical potentials, counted from the elements at 0 K, of −0.27 eV for Ga and 0.00 eV for Si, in equilibrium with solid YGaSi from Alexandria. That heat depends on how stable solid YGaSi really is, for which only a predicted structure was used. With little or no cost even then, it may dissolve far beyond the dilute limit, or form a compound that isn't listed. The host lies 78 meV per atom above its competing phases, which set the chemical potentials. Its own atoms' are on average that much higher, and one element's may be several times that, which would shift the heats.", "Relaxing moves the nearest atoms: 3 Si by 0.02 Å outwards on average. By the cell's stress and the host's bulk modulus, each atom of Ga would swell the crystal by 1.8 Å³, or 9% of a mean atom's volume. No moment was put on the solute.", "Its binding energy with a vacancy of Si at 2.37 Å is −0.01 eV, which is too little to tell from none. There the Ga, which is on Si, moves 0.43 Å towards the empty site, which is 18% of the way. With other neighbours it is −0.06 eV for Si at 2.34 Å. Each is counted from the solute and the vacancy in cells of their own, with every cell corrected for its strain.", "The remaining notes are on the crystal's structure and ground state.", "Learned potentials relaxed some other structures of this formula and put them higher, and DFT didn't calculate them, so one may still be lower."]}, "run_times": {"this_property": ["Choice of a supercell: 2 s on 16 vCPUs (Intel Xeon).", "r²SCAN single point, 3 runs (6 atoms, 1,152 k-points): 6 to 14 s each on 4 vCPUs, summing to 32 s.", "r²SCAN single point, 5 runs (128 k-points): from 47 s (54 atoms) to 1.8 min (53 atoms) on 16 vCPUs (AMD EPYC), summing to 6.6 min.", "r²SCAN relaxation in a fixed cell, 10 runs (16 k-points): from 17 s (54 atoms, 4 steps) to 36 s (53 atoms, 6 steps) on 16 vCPUs (AMD EPYC), summing to 4.3 min.", "Together these used 3.0 vCPU-hours.", "Its runs, timed or not, include those on the perfect crystal, but not any shared ones behind its elements' energies and its competing phases."]}}